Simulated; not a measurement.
{"formula": "ZrMoGa", "space_group": "Imma", "property": "electric field gradients and quadrupole couplings", "method": {"name": "r²SCAN", "program": "dft", "known_error": "In our tests on 74 crystals, 83 quadrupole couplings of various elements lay typically 10% from the measured ones, and within 25% four times in five, though small ones can be far off."}, "notes": ["The gradients are for atoms at rest. Vzz is the tensor's principal value of largest size. A coupling is the size of eQVzz/h, for the isotope's tabulated quadrupole moment Q (Stone, IAEA, INDC(NDS)-0833, 2021)."], "caution": "Some of these results are doubtful; see the notes after them.", "values": {"sites": {"Zr": {"Vzz_1e21_V_per_m2": -2.55, "asymmetry": 0.55, "isotope": "91Zr", "quadrupole_coupling_size_MHz": 10.8, "highest_NQR_line_MHz": 3.08}, "Mo": {"Vzz_1e21_V_per_m2": 3.62, "asymmetry": 0.21, "isotope": "95Mo", "quadrupole_coupling_size_MHz": 1.92, "highest_NQR_line_MHz": 0.572}, "Ga": {"Vzz_1e21_V_per_m2": 11.1, "asymmetry": 0.59, "Vzz_axis": "at 83° to its shortest bond (to Mo)", "isotope": "69Ga", "quadrupole_coupling_size_MHz": 45.9, "highest_NQR_line_MHz": 24.2}}}, "structure": {"cell": {"a": 5.227, "b": 5.364, "c": 7.523}, "sites": [["Zr", "4e", 0, 0.25, 0.6173], ["Mo", "4c", 0.25, 0.25, 0.25], ["Ga", "4a", 0, 0, 0]], "relaxed_in": "r²SCAN", "starting_structure": "a calculated one from the Alexandria database"}, "ground_state": {"method": "r²SCAN", "program": "dft", "energy_above_hull_meV_per_atom": 89, "magnetic_order": "none"}, "notes_on_the_results": {"notes": ["By Löwdin's projections, Ga's p orbital along the axis of Vzz holds 0.69 electrons, and the two across it 0.92 each on average. These counts move charge from anions to cations, so they compare only between sites with like neighbours, and to about 0.03 electron. In our tests such counts followed large changes of a gradient, but not always those of about 10%.", "At Zr and Mo, a coarser mesh of k-points may change the gradient by up to a quarter, or by 0.04 × 10²¹ V/m² where it is small."]}, "run_times": {"this_property": ["r²SCAN single point with electric field gradients (6 atoms, 16×16×16 k-mesh): 17 s on 16 vCPUs (AMD EPYC).", "r²SCAN single point with electric field gradients (6 atoms, 12×12×12 k-mesh): 22 s on 4 vCPUs (AMD EPYC).", "r²SCAN single point (6 atoms, 10×10×10 k-mesh): 22 s on 4 vCPUs (AMD EPYC).", "Together these used 7.5 vCPU-minutes."]}}